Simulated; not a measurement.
{"formula": "Rb2NpF7", "space_group": "C2/c", "property": "refractive index and optical absorption", "method": {"name": "r²SCAN by independent particles, moved to HSE06's gap, without excitons, local fields, phonons or spin–orbit coupling", "program": "dft", "known_error": "We have no test on magnets, and in our tests on 54 other crystals with direct gaps over 1.2 eV, it missed the refractive index measured below the gap by 3% on average."}, "notes": ["Spin–orbit coupling, which is left out, splits a partly filled f shell, and may change the gap and this spectrum markedly.", "The onsets share the error of HSE06's gap. We have no test on such magnets, and in our tests on four magnetic dioxides of actinides HSE06 missed the measured gap by 0.3 eV on average.", "Coordinates of k are in the reciprocal axes of the conventional cell.", "The remaining notes are on the crystal's structure and ground state.", "A partly filled 5f shell has several states in r²SCAN, and a calculation can end in one that is up to 0.1 eV per atom above the lowest, with another gap and another ranking of the magnetic orders.", "The ground state's moments on neptunium are the spins alone, without the orbital moments that spin–orbit coupling brings. The real moments on neptunium, and their order, may be quite different, or they may vanish.", "r²SCAN puts the filled 5f levels of neptunium too high and the empty ones too low, so the real gap may be much wider than r²SCAN's, as it was by 1.5 to 2 eV in our tests of three dioxides.", "With spin–orbit coupling a gap in r²SCAN is usually too narrow, so it needn't be nearer the real one than the gap without.", "r²SCAN can choose the wrong magnetic order, or give one to a crystal that really has none."], "caution": "Some of these results are doubtful; see the notes after them.", "values": {"refractive_index_at_long_wavelengths": 1.59, "electronic_permittivity": 2.54, "refractive_index_at_589_nm": 1.62, "refractive_index_at_589_nm_by_polarisation": {"at 11° from c": 1.58, "along b": 1.62, "at 24° from a": 1.64}, "birefringence_at_long_wavelengths": 0.056, "birefringence_at_589_nm": 0.06, "abbe_number": 35, "onset_of_direct_absorption_at_1_per_μm_eV": 3.39, "onset_above_band_gap_eV": 0.07, "onset_of_direct_absorption_at_10_per_μm_eV": 5.27, "direct_absorption_at_589_nm_per_μm": 0, "efficiency_of_an_ideal_solar_cell_0.5_μm_thick_by_direct_absorption_percent": 1.0}, "structure": {"cell": {"a": 14.014, "b": 6.954, "c": 8.085, "beta": 124.42}, "sites": [["Rb", "8f", 0.1717, 0.0098, 0.1152], ["Np", "4e", 0, 0.4728, 0.25], ["F", "4e", 0, 0.1554, 0.25], ["F", "8f", 0.0745, 0.373, 0.0815], ["F", "8f", 0.1104, 0.2911, 0.7907], ["F", "8f", 0.1702, 0.3804, 0.4812]], "relaxed_in": "r²SCAN", "starting_structure": "a calculated one from the Alexandria database"}, "ground_state": {"method": "r²SCAN", "program": "dft", "energy_above_hull_meV_per_atom": 0, "magnetic_order": "ferromagnetic", "kind_of_order_is_decided_in_this_method": false}, "notes_on_the_results": {"notes": ["Every transition is moved up by 2.37 eV, which makes the least direct gap 3.32 eV, as in HSE06. That is also its band gap.", "The transition across r²SCAN's least direct gap, at the zone-boundary point k = (0.5, 0.5, 0), is forbidden or nearly so: its Kane energy 2|p|²/m is under 0.01 eV. No transition at that point up to 3.0 eV higher has a mean Kane energy of 1 eV.", "Some polarisation reaches 1 per μm at 3.37 eV, and at 3.58 eV all of them do, a spread of 0.22 eV. The first polarisation lies at 14° from c and the last along b, 90° apart. In between, the strongest absorption falls back to 0.12 per μm, at 3.52 eV.", "Up to 10 eV, the mean ε₂, smoothed by 0.1 eV, has 5 peaks, of which the lowest in energy and the most prominent are 0.15 at 3.6 eV, 1.1 at 5.5 eV, 2.0 at 6.6 eV and 1.4 at 8.0 eV.", "The shift exceeds the gap that it corrects, so the strength of the absorption near the edge is uncertain. Where that absorption is strong, the index is uncertain too, even at long wavelengths. In a magnet one shift for all transitions is crude, and those within an ion's own shell, which colour many such crystals, are missing. With Np, spin–orbit coupling could lower the edge by anything from almost nothing to about 1.2 eV, and no value from this spectrum is corrected for that. If p, d or f levels of Np form a band edge, spin–orbit coupling mixes them, which can brighten a weak or forbidden transition, though not one that parity forbids, and can shrink the spread between polarisations. r²SCAN misplaces the f levels of Np, so the transitions from or to them are unreliable.", "The remaining notes are on the crystal's structure and ground state.", "The magnetic order is undecided, since the lowest states are too close to rank with confidence."]}, "run_times": {"this_property": ["HSE06 single point with band energies, 2 runs (20 atoms, 3×3×3 k-mesh, bands at 7 k-points, spin-polarised): 5.2 to 6.7 min each on 16 vCPUs (Intel Xeon).", "PBEsol+U single point, 2 runs (20 atoms, 12 k-points, spin-polarised): 12 to 18 s each on 4 vCPUs (Intel Xeon).", "PBEsol+U search for the lowest filling of the orbitals (20 atoms, 12 k-points, spin-polarised, light settings): 67 s on 4 vCPUs (Intel Xeon).", "r²SCAN single point with independent-particle optics, 2 runs (20 atoms, 128 k-points, spin-polarised): 49 s (1 k-point for the optics, 51 empty bands) and 19 min (91 empty bands, k·p interpolation between the k-points) on 16 vCPUs (Intel Xeon).", "Together these used 8.4 vCPU-hours."]}}